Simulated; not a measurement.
{"formula": "ZrMnSi", "space_group": "Pnma", "property": "shifts of the vibrations at Γ with pressure", "method": {"name": "harmonic modes at Γ, from force constants by displacements in r²SCAN, in cells with 2% less and more volume, with the shape and atoms relaxed, in the same magnetic order", "program": "The DFT code, with our own scripts for the modes and their slopes", "known_error": "In our only test on a metal, Sb, the slope was nearly twice the measured one, while in 14 insulators without moments, half of 62 measured slopes, all under 10 cm⁻¹ per GPa, were met within 0.4."}, "notes": ["A Grüneisen parameter is −d ln ν/d ln V, and a slope is that times the frequency over the bulk modulus, both at zero pressure and 0 K.", "In our tests, two codes' Grüneisen parameters differed by up to 0.15 for lines above 170 cm⁻¹, and mostly by up to 0.4 for those from 90 to 150, and none under 90 was compared. For a line near 90 cm⁻¹ that pressure softens fast, they were −5.9 and −4.4.", "In our tests on 20 non-magnetic metals in r²SCAN, 1.5 times the k-points along each axis changed the highest line's Grüneisen parameter by 3% or less in 18, and by 10 and 14% in the other two.", "The k-points can move a metal's low modes far: in our tests a denser mesh raised one by half in one metal, and made a large imaginary one real in another.", "The remaining notes are on the crystal's structure and ground state.", "r²SCAN can give a metal moments that are too large, or that the real one lacks, and can choose the wrong order.", "r²SCAN's large moments on Mn made several metals' volumes over 5% too large in our tests."], "caution": "Some of these results are doubtful; see the notes after them.", "values": {"highest_mode_slope_cm-1_per_GPa": 4.5, "highest_mode_gruneisen_parameter": 1.49, "least_gruneisen_parameter_of_modes_from_50_cm-1": 0.2, "modes": [{"frequency_cm-1": 121, "symmetry": "Ag", "allowed_in": "Raman", "gruneisen_parameter": 0.2, "slope_cm-1_per_GPa": 0.2, "kinetic_energy_and_motion": "Mn 43%, Zr 39%, Si 18%"}, {"frequency_cm-1": 144, "symmetry": "B1g", "allowed_in": "Raman", "gruneisen_parameter": 1.2, "slope_cm-1_per_GPa": 1.4, "kinetic_energy_and_motion": "Zr 75%"}, {"frequency_cm-1": 153, "symmetry": "Ag", "allowed_in": "Raman", "gruneisen_parameter": 1.0, "slope_cm-1_per_GPa": 1.2, "kinetic_energy_and_motion": "Zr 76%, Si 18%"}, {"frequency_cm-1": 156, "symmetry": "B1u", "allowed_in": "infrared", "gruneisen_parameter": 1.1, "slope_cm-1_per_GPa": 1.4, "kinetic_energy_and_motion": "Mn 48%, Zr 36%, Si 16%"}, {"frequency_cm-1": 167, "symmetry": "B3u", "allowed_in": "infrared", "gruneisen_parameter": 1.3, "slope_cm-1_per_GPa": 1.7, "kinetic_energy_and_motion": "Zr 90%"}, {"frequency_cm-1": 168, "symmetry": "Au", "allowed_in": "neither Raman nor infrared", "gruneisen_parameter": 1.6, "slope_cm-1_per_GPa": 2.2, "kinetic_energy_and_motion": "Mn 66%, Zr 24%"}, {"frequency_cm-1": 175, "symmetry": "B3g", "allowed_in": "Raman", "gruneisen_parameter": 1.27, "slope_cm-1_per_GPa": 1.8, "kinetic_energy_and_motion": "Mn 67%, Zr 22%"}, {"frequency_cm-1": 180, "symmetry": "Au", "allowed_in": "neither Raman nor infrared", "gruneisen_parameter": 1.41, "slope_cm-1_per_GPa": 2.0, "kinetic_energy_and_motion": "Zr 75%, Mn 23%"}, {"frequency_cm-1": 185, "symmetry": "B3g", "allowed_in": "Raman", "gruneisen_parameter": 1.56, "slope_cm-1_per_GPa": 2.3, "kinetic_energy_and_motion": "Zr 78%, Mn 20%"}, {"frequency_cm-1": 188, "symmetry": "B2g", "allowed_in": "Raman", "gruneisen_parameter": 1.38, "slope_cm-1_per_GPa": 2.0, "kinetic_energy_and_motion": "Zr 89%"}, {"frequency_cm-1": 189, "symmetry": "B1g", "allowed_in": "Raman", "gruneisen_parameter": 1.45, "slope_cm-1_per_GPa": 2.2, "kinetic_energy_and_motion": "Mn 81%, Zr 17%"}, {"frequency_cm-1": 192, "symmetry": "B2g", "allowed_in": "Raman", "gruneisen_parameter": 1.53, "slope_cm-1_per_GPa": 2.3, "kinetic_energy_and_motion": "Zr 68%, Mn 22%"}, {"frequency_cm-1": 192, "symmetry": "B3u", "allowed_in": "infrared", "gruneisen_parameter": 1.29, "slope_cm-1_per_GPa": 1.9, "kinetic_energy_and_motion": "Mn 50%, Zr 40%"}, {"frequency_cm-1": 193, "symmetry": "B2g", "allowed_in": "Raman", "gruneisen_parameter": 1.31, "slope_cm-1_per_GPa": 2.0, "kinetic_energy_and_motion": "Mn 67%, Zr 25%"}, {"frequency_cm-1": 200, "symmetry": "Ag", "allowed_in": "Raman", "gruneisen_parameter": 1.31, "slope_cm-1_per_GPa": 2.1, "kinetic_energy_and_motion": "Zr 60%, Mn 36%"}, {"frequency_cm-1": 207, "symmetry": "B2u", "allowed_in": "infrared", "gruneisen_parameter": 1.57, "slope_cm-1_per_GPa": 2.5, "kinetic_energy_and_motion": "Mn 58%, Zr 41%"}, {"frequency_cm-1": 208, "symmetry": "B1u", "allowed_in": "infrared", "gruneisen_parameter": 1.54, "slope_cm-1_per_GPa": 2.5, "kinetic_energy_and_motion": "Mn 55%, Zr 44%"}, {"frequency_cm-1": 217, "symmetry": "Ag", "allowed_in": "Raman", "gruneisen_parameter": 1.47, "slope_cm-1_per_GPa": 2.5, "kinetic_energy_and_motion": "Mn 82%"}, {"frequency_cm-1": 222, "symmetry": "B1u", "allowed_in": "infrared", "gruneisen_parameter": 1.57, "slope_cm-1_per_GPa": 2.7, "kinetic_energy_and_motion": "Zr 60%, Mn 34%"}, {"frequency_cm-1": 232, "symmetry": "B2g", "allowed_in": "Raman", "gruneisen_parameter": 1.54, "slope_cm-1_per_GPa": 2.8, "kinetic_energy_and_motion": "Mn 89%"}, {"frequency_cm-1": 235, "symmetry": "B3u", "allowed_in": "infrared", "gruneisen_parameter": 1.65, "slope_cm-1_per_GPa": 3.1, "kinetic_energy_and_motion": "Mn 93%"}, {"frequency_cm-1": 294, "symmetry": "B2g", "allowed_in": "Raman", "gruneisen_parameter": 1.53, "slope_cm-1_per_GPa": 3.5, "kinetic_energy_and_motion": "Si 89%; stretches Mn–Si"}, {"frequency_cm-1": 313, "symmetry": "B3u", "allowed_in": "infrared", "gruneisen_parameter": 1.51, "slope_cm-1_per_GPa": 3.7, "kinetic_energy_and_motion": "Si 88%; stretches Mn–Si"}, {"frequency_cm-1": 329, "symmetry": "B1u", "allowed_in": "infrared", "gruneisen_parameter": 1.44, "slope_cm-1_per_GPa": 3.7, "kinetic_energy_and_motion": "Si 84%; stretches Mn–Si"}, {"frequency_cm-1": 332, "symmetry": "Ag", "allowed_in": "Raman", "gruneisen_parameter": 1.65, "slope_cm-1_per_GPa": 4.3, "kinetic_energy_and_motion": "Si 73%, Mn 19%; stretches Mn–Si"}, {"frequency_cm-1": 341, "symmetry": "B2g", "allowed_in": "Raman", "gruneisen_parameter": 1.39, "slope_cm-1_per_GPa": 3.7, "kinetic_energy_and_motion": "Si 87%; stretches Mn–Si"}, {"frequency_cm-1": 350, "symmetry": "Ag", "allowed_in": "Raman", "gruneisen_parameter": 1.44, "slope_cm-1_per_GPa": 4.0, "kinetic_energy_and_motion": "Si 81%; stretches Mn–Si"}, {"frequency_cm-1": 357, "symmetry": "B3u", "allowed_in": "infrared", "gruneisen_parameter": 1.41, "slope_cm-1_per_GPa": 4.0, "kinetic_energy_and_motion": "Si 82%; stretches Mn–Si"}, {"frequency_cm-1": 361, "symmetry": "B1u", "allowed_in": "infrared", "gruneisen_parameter": 1.45, "slope_cm-1_per_GPa": 4.1, "kinetic_energy_and_motion": "Si 77%, Mn 20%; stretches Mn–Si"}, {"frequency_cm-1": 370, "symmetry": "Au", "allowed_in": "neither Raman nor infrared", "gruneisen_parameter": 1.46, "slope_cm-1_per_GPa": 4.3, "kinetic_energy_and_motion": "Si 89%; stretches Mn–Si"}, {"frequency_cm-1": 371, "symmetry": "B3g", "allowed_in": "Raman", "gruneisen_parameter": 1.55, "slope_cm-1_per_GPa": 4.5, "kinetic_energy_and_motion": "Si 87%; stretches Mn–Si"}, {"frequency_cm-1": 379, "symmetry": "B1g", "allowed_in": "Raman", "gruneisen_parameter": 1.55, "slope_cm-1_per_GPa": 4.6, "kinetic_energy_and_motion": "Si 85%; stretches Mn–Si"}, {"frequency_cm-1": 379, "symmetry": "B2u", "allowed_in": "infrared", "gruneisen_parameter": 1.49, "slope_cm-1_per_GPa": 4.5, "kinetic_energy_and_motion": "Si 83%; stretches Mn–Si"}], "bulk_modulus_GPa": 127, "percent_change_of_axes_for_1_percent_of_volume": {"a": 0.32, "b": 0.3, "c": 0.38}}, "structure": {"cell": {"a": 6.556, "b": 3.859, "c": 7.702}, "sites": [["Zr", "4c", 0.0228, 0.25, 0.1773], ["Mn", "4c", 0.1459, 0.25, 0.5613], ["Si", "4c", 0.2712, 0.25, 0.8741]], "relaxed_in": "r²SCAN", "starting_structure": "a calculated one from the Materials Project"}, "ground_state": {"method": "r²SCAN", "program": "dft", "energy_above_hull_meV_per_atom": 0, "magnetic_order": "antiferromagnetic"}, "notes_on_the_results": {"notes": ["If it's really a metal, free electrons largely hide the infrared lines.", "A separate calculation of its harmonic spectrum, by frozen waves, found no imaginary mode at its own wavevectors.", "The remaining notes are on the crystal's structure and ground state.", "Only estimates put some other structures of this formula higher, so one may still be lower. They rest partly on a stored DFT result in the DFT code's r²SCAN+rVV10, shifted by a fit to the scale of the DFT code's r²SCAN, and partly on a structure that a learned potential relaxed, and DFT didn't."]}, "run_times": {"this_property": ["r²SCAN relaxation in a fixed cell, 6 runs (12 atoms, 480 k-points, spin-polarised): from 32 s (1 step) to 74 s (4 steps) on 16 vCPUs (AMD EPYC), summing to 5.4 min.", "r²SCAN finite-difference Γ-point phonons with their ground state, 3 runs (12 atoms, 480 k-points, spin-polarised): 22 to 24 min each on 16 vCPUs (AMD EPYC), summing to 67 min.", "Together these used 19 vCPU-hours."]}}